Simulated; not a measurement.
{"formula": "ZnP2O6", "space_group": "Cc", "property": "piezoelectric response", "method": {"name": "r²SCAN, from the Berry phases and stresses of strained cells, the Born charges and the vibrations at Γ, at 0 K", "program": "dft", "known_error": "In our tests of r²SCAN on three crystals like wurtzite, d₃₃ was 2 to 20% from the measured one, and a soft crystal's coefficients, or those whose electrons' and atoms' parts largely cancel, can be much further off."}, "notes": ["The coefficients are the independent ones of one domain, in Voigt's notation, with x along a and y in the plane of a and b. e is for a held strain, and d for a free crystal. Both change sign in the inverted crystal.", "The remaining notes are on the crystal's structure and ground state.", "A real form can lie above another if it is made at high pressure or temperature. DFT can also misrank two forms, as r²SCAN puts rutile above anatase, and hcp Co above bcc.", "The gap in r²SCAN is typically 20 to 30% too narrow, by our tests."], "caution": "Some of these results are doubtful; see the notes after them.", "values": {"largest_longitudinal_e_C_per_m2": null, "largest_longitudinal_d_pC_per_N": null, "largest_shear_d_pC_per_N": null, "size_of_hydrostatic_d_pC_per_N": null, "largest_longitudinal_g_mV_m_per_N": null, "largest_thickness_coupling_k2_percent": null, "largest_shear_thickness_coupling_k2_percent": null, "largest_clamped_film_e31f_C_per_m2": null, "largest_harvesting_figure_GPa": null, "e_C_per_m2": null, "d_pC_per_N": null}, "structure": {"cell": {"a": 7.658, "b": 7.628, "c": 16.346, "beta": 92.07}, "sites": [["Zn", "4a", 0, 0.0993, 0], ["Zn", "4a", 0.0896, 0.1937, 0.2155], ["P", "4a", 0.176, 0.2105, 0.7435], ["P", "4a", 0.1893, 0.4806, 0.3554], ["P", "4a", 0.4108, 0.0176, 0.9727], ["P", "4a", 0.4153, 0.2705, 0.108], ["O", "4a", 0.0016, 0.4328, 0.3895], ["O", "4a", 0.0361, 0.3027, 0.6817], ["O", "4a", 0.1177, 0.0316, 0.7657], ["O", "4a", 0.1542, 0.3242, 0.8235], ["O", "4a", 0.2195, 0.3607, 0.2857], ["O", "4a", 0.2204, 0.0371, 0.9563], ["O", "4a", 0.2331, 0.2084, 0.1201], ["O", "4a", 0.3212, 0.4926, 0.4238], ["O", "4a", 0.3515, 0.2314, 0.7088], ["O", "4a", 0.4501, 0.4618, 0.0974], ["O", "4a", 0.478, 0.1515, 0.506], ["O", "4a", 0.4881, 0.1711, 0.0307]], "relaxed_in": "r²SCAN", "starting_structure": "a measured one from the Crystallography Open Database"}, "ground_state": {"method": "r²SCAN", "program": "dft", "energy_above_hull_meV_per_atom": 15, "magnetic_order": "none"}, "notes_on_the_results": {"notes": ["The numbers that follow are only as calculated, and are too unsure to count as results. A small error in the forces would change the coefficients e by more than a quarter, mostly through the vibration at 25 cm⁻¹. That vibration's kinetic energy is 77% O and 17% Zn.", "Piezoelectric stress coefficients, with x along a and y in the plane of a and b: e₁₁ = −0.18, e₁₂ = 0.05, e₁₃ = −0.03, e₁₅ = −0.30, e₂₄ = −0.15, e₂₆ = 0.06, e₃₁ = −0.49, e₃₂ = 0.29, e₃₃ = −0.18 and e₃₅ = 0.00 C/m².", "Elastic constants, with the atoms free and no field: C₁₁ = 83.1, C₁₂ = 23.2, C₁₃ = 16.6, C₂₂ = 71.2, C₂₃ = 13.6, C₃₃ = 56.8, C₄₄ = 7.3, C₅₅ = 28.0, C₆₆ = 13.0, C₁₅ = −4.6, C₂₅ = 2.6, C₃₅ = −4.6 and C₄₆ = −5.9 GPa.", "The longitudinal e is largest in size along (x, y, z) = (0.83, 0.00, 0.56), at −0.56 C/m². Of that, +0.05 comes from the electrons with the atoms held, and −0.61 from the atoms' shifts.", "A plate's most nearly longitudinal thickness vibration has a coupling k² of up to 7.9%, with the plate's normal along (x, y, z) = (0.78, 0.00, 0.62). Along it, the static permittivity with the cell held is 6.2, and the stiffness against stretching is 65 GPa. A shear thickness vibration's k² is up to 7.0%, with the normal along (x, y, z) = (−1.00, 0.00, 0.04). Its motion is along (x, y, z) = (0.10, 0.00, 0.99), with an e of 0.31 C/m² in size and a stiffness at zero field of 27.7 GPa. The static permittivity along that normal is 5.3.", "In a film that its substrate holds in the plane, the transverse coefficient e₃₁,f, which is the charge on its faces for a stretch in the plane, is up to 0.45 C/m² in size, with the film's normal along (x, y, z) = (0.08, 0.24, 0.97). With that normal, e₃₁,f is −0.45 C/m² for a stretch along (x, y, z) = (1.00, −0.06, −0.07), against +0.28 for one across that. Of the −0.45, +0.03 comes from the electrons with the atoms held, and −0.48 from the atoms' shifts, to which the vibration at 98 cm⁻¹ (63% O, 21% Zn and 16% P, by kinetic energy) gives −0.28. The harvesting figure e₃₁,f²/ε is up to 3.4 GPa, with the normal along (x, y, z) = (0.07, 0.23, 0.97), where the film's relative permittivity is 6.8.", "The strain coefficients d are too unsure to count one by one, since together they would change by more than a quarter with C₁₁, C₂₂, … C₆₆ each 1 GPa stiffer and the vibrations stiffer by their likely error. Most of that change comes from the vibrations, the lowest of which is at 25 cm⁻¹. So stiffened, the largest shear coefficient would be 12.9 pC/N. The largest longitudinal d is less sensitive, and is 10.6 pC/N in size, with the field along (x, y, z) = (0.81, 0.00, 0.59). A plate's largest voltage coefficient g is less sensitive, and is 173 mV m/N in size, with the field along (x, y, z) = (0.85, 0.00, 0.53). The hydrostatic coefficient is too unsure to count as a result, since a small error in the forces would change it by more than a quarter.", "Those oversensitive figures came out as follows: the largest shear coefficient 27.7 pC/N and the hydrostatic coefficient 3.7 pC/N.", "The lowest vibration at Γ, at 25 cm⁻¹, is too near zero to tell whether the crystal would distort.", "The remaining notes are on the crystal's structure and ground state.", "The crystal lies 15 meV per atom above another structure of this formula, a measured one (COD 1007095) in space group C2/c."]}, "run_times": {"this_property": ["r²SCAN DFPT Γ-point phonons, permittivity and Born charges with their ground state (36 atoms, 18 k-points, further k-points of its own for the field's response): 98 s on 16 vCPUs (AMD EPYC).", "r²SCAN single point with Berry-phase polarisation, 9 runs (36 atoms, 50 k-points): 10 to 42 s each on 16 vCPUs, summing to 3.1 min.", "Together these used 76 vCPU-minutes."]}}